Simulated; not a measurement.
{"formula": "Li2TiV3O8", "space_group": "R-3m", "property": "magnetic ground state among collinear orders", "method": {"name": "r²SCAN+U (U = 1.4 eV on Ti and 1 eV on V)", "program": "dft", "known_error": "On oxides and halides with a U in our tests, it told rightly whether a magnet has a net moment or is an antiferromagnet in 158 of 184, missed measured ordered moments by 0.3 μB on average, and gave an order to 10 of 11 that really have none. Its competing phases and elements may have used any of our builds. Put on one zero, their energies agreed within 0.13 meV per atom in nine of ten, but about one magnetic run in fifty ended in another state."}, "notes": ["The moments are spins alone, and a site's is that within a sphere whose radius is about 0.4 of its atom's shortest bond.", "The polarisation is averaged over about 0.1 eV."], "caution": "Some of these results are doubtful; see the notes after them.", "structure": {"cell": {"a": 5.875, "c": 14.397}, "sites": [["Li", "6c", 0, 0, 0.3739], ["Ti", "3a", 0, 0, 0], ["V", "9d", 0.5, 0, 0.5], ["O", "6c", 0, 0, 0.2379], ["O", "18h", 0.1506, 0.8494, 0.0864]], "relaxed_in": "r²SCAN+U (U = 1.4 eV on Ti and 1 eV on V)", "starting_structure": "a calculated one from the Materials Project"}, "values": {"magnetic_order": "ferromagnetic", "kind_of_order_is_decided_in_this_method": false, "net_moment_μB_per_formula_unit": 5.0, "magnetisation_T": 0.41, "site_moments_μB": {"Ti": 0.08, "V": 1.31}, "spin_polarisation_at_fermi_level_percent": 100, "whole_band_gap_of_the_insulating_spin_eV": 3.28, "list_of_orders": [{"order": "parallel spins", "energy_meV_per_magnetic_atom": 0}, {"order": "spins opposed in none of the V–V pairs at 2.94 Å and half at 5.09 Å", "energy_meV_per_magnetic_atom": 3.3}, {"order": "spins opposed in 1/3 of the V–V pairs at 2.94 Å and half at 5.09 Å", "energy_meV_per_magnetic_atom": 28}, {"order": "spins opposed in 2/3 of the V–V pairs at 2.94 Å and 1/3 at 5.09 Å", "energy_meV_per_magnetic_atom": 63}]}, "ground_state": {"method": "r²SCAN+U", "program": "dft", "energy_above_hull_meV_per_atom": 17}, "notes_on_the_results": {"notes": ["By their coarse meshes of k-points, the list's energies can be several meV off.", "Another structure of this formula, one from the Materials Project in space group P4_32_12, lies 9 meV per atom below the crystal.", "The magnetic order is undecided, since the lowest states are too close to rank with confidence. The values are for one of them.", "This is the lowest state found from eight collinear starts. The list's distances and energies, per V, are from rougher runs with fewer k-points, on the structure relaxed from parallel spins. The list leaves out further states, from +66 up.", "The electrons with a U may settle in several states, and this is the lowest that a search found in this cell.", "It is a half-metal, with its gap in the minority spin.", "The crystal comes out as a metal with its U, which suits insulators: a U favours moments, and an order of charges or orbitals that would open a gap can be missed."]}}